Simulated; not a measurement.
{"step": "MoCp(CO)2(NO)* → Mo(cyclo[CCHCHCHCH])(CO)2(NO)* + H*", "covered_by": "(Cp)*, 3 in the cell, or 1.7 a nm²", "abbreviations": {"Cp": "cyclopentadienyl, C5H5"}, "face": "Mo(110)", "about": "Part of a network of reactions for the thermal atomic layer deposition of Mo on itself. The slab was cut from the crystal at rev-vdW-DF2's lattice (a = 3.149 Å), and is 6.7 Å thick, with its lowest 50% of atoms held. In rev-vdW-DF2's tests of this slab with Cl, CO and an adatom, a finer k-mesh than the energies' moved an energy of adsorption by up to 0.03 eV (1.5%), a wider cell (where the site was the same) by 0.02 eV (0.8%), and more held layers by 0.02 eV (0.9%), where the percentages are of those energies' mean size. ", "method": "Plane-wave PAW DFT in our DFT code. rev-vdW-DF2 made the structures and vibrations, from starts that learned potentials proposed, and r²SCAN+rVV10, optB88-vdW and RPBE are single points on those structures. optB88-vdW is close kin to rev-vdW-DF2, so their agreement shows little. RPBE has no dispersion, so it binds large fragments too weakly, to the slab and to each other. A star marks what is adsorbed. Energies are electronic, with no zero-point energy unless they say so. PET-MAD ran with D3 dispersion. The slab is Mo100, with its lowest 50 atoms held, in a cell of 1.75 nm² by 25 Å, with a dipole correction. Its k-mesh is 2×2 shifted for structures and 3×3 for energies, which are extrapolated from a Gaussian smearing of 0.2 eV. Each energy had a search for lower electronic states. rev-vdW-DF2's also tested for a magnet, and the other methods have spin only where it found one. In a bond or a structure the slab's atoms are marked (s) and the layer's (l), and z is from the slab's highest atom under the layer alone. Atoms count as bonded within 1.22 times the sum of their covalent radii plus 0.1 Å, and hollows of different stacking aren't told apart. Wavenumbers are with the slab held still, so by the reduced mass the stretch of a bond to one of its atoms is too low, by up to about half where that atom is much the lighter. The layer is held still too, so the stretch of a heavy atom's bond to one of its light atoms can be several times too low. The layer's copies are spectators, and whatever the equation names is added to them. Every structure has that same count, which stay whole on the slab but are arranged anew, and its energy is taken against the layer alone, as its own search arranged it, which needn't be the lowest way. What is added can squeeze the spectators into the rest of a small cell, which can cost more than on a wide face at this coverage. Only a metal atom that is added, bare or in a complex, may bond to spectators, and not if one of its ligands is their like. Any other bond to one counts as another species, and so as another step. Whether such a layer would form, or last at a process's temperature, isn't tested here. Each reactant and product is at its lowest found, in a cell of its own with the whole layer. But MoCp(CO)2(NO)* was sought by landing the free molecule, so a lower form may lie behind a barrier. A path may pass through such a form, and the values still count from the given one.", "the_layer_alone_in_rev-vdW-DF2": {"copies_by_their_bonds": {"C to 1 Mo; C to 2 Mo (×4)": 3}}, "search": "The learned potential PET-MAD began 18 scans and 40 guesses with the bonds half made, tried tops in 112 further arrangements of the spectators, and refined the lowest. DFT tried 3 of its lowest paths, and a lower one may exist. Moves between sites, of the spectators too, are taken to be faster than the step.", "known_errors": ["Against 15 barriers of small molecules on Ru, Rh, Ir and NiAl, derived from measurements (three are those of functionals that match molecular beams, one of them RPBE), the mean absolute error was 0.41 eV (46% of the mean size) in rev-vdW-DF2, 0.50 (55%) in r²SCAN+rVV10, 0.35 (39%) in optB88-vdW and 0.16 (18%) in RPBE. On average rev-vdW-DF2 put the 7 from the gas 0.56 eV (77%) too low, the 5 splittings on the surface 0.29 eV (31%) too low and the 3 recombinations 0.28 eV (22%) too high. In rev-vdW-DF2, 29 differences between them of over 0.2 eV (0.87 on average) were 58% off, and 86% had the right sign. So rev-vdW-DF2 missed our pass mark (0.2 eV and 25%, with differences under 50% off and 85% right in sign). RPBE met it. Trends between faces are barely tested. No measured case had a halogen, a precursor or a large ligand, or was on Mo or a silicide.", "In all 26 whole reactions that were checked against tabulated enthalpies (of metal halides, carbonyls and RuO₄), all four methods put the way from the gaseous precursor to the film too far uphill, by a mean 1.6 to 1.9 eV a molecule (47% to 57% of the mean size). Their spread doesn't show this error, and how it's shared among the steps is unknown.", "That check is of clean faces. Among spectators only two values were checked, water's binding among O on Ru and CO's barrier to burning among O on Rh (with 0.44 of a layer, against the measured 0.5), and the mean absolute error was 0.18 eV (20% of the mean size) in rev-vdW-DF2, 0.33 (37%) in r²SCAN+rVV10, 0.18 (21%) in optB88-vdW and 0.27 (30%) in RPBE. These are too few for a pass.", "A lower arrangement may exist. A fragment that is no step's reactant has seldom had such a start.", "Of 161 random states and tops on covered faces, a search twice as long from another seed found one lower by over 0.1 eV for 29 (18%), by 1.12 eV at most, and only a higher one for 25. It found one for 1 of the 2 that had none.", "In 14 random cases with no spin in the narrower cells, VASP's r²SCAN+rVV10 gave the saddles' heights over their two ends within 0.008 eV of this program's on average (1.0% of their mean size), and 0.04 eV at worst."], "outcome": "The top is a saddle that was converged on DFT's forces, with a negative curvature along its mode. DFT relaxations from its two sides gave the structures before and after it. Those could stop at 0.05 eV/Å, so either may be a shelf and no true minimum.", "top_above_the_reactants_eV": {"covered": {"rev-vdW-DF2": 2.33, "r²SCAN+rVV10": 2.3, "optB88-vdW": 2.41, "RPBE": 2.68, "range": "0.38 eV, 16% of their mean size (0.11 eV without RPBE)"}}, "top_above_the_free_molecule_eV": {"covered": {"rev-vdW-DF2": -3.97, "r²SCAN+rVV10": -4.65, "optB88-vdW": -3.76, "RPBE": -0.6, "range": "4.05 eV, 125% of their mean size (0.89 eV without RPBE)", "signs": "agree"}, "clean": {"rev-vdW-DF2": -4.14, "r²SCAN+rVV10": -4.71, "optB88-vdW": -3.92, "RPBE": -1.19}}, "rise_of_the_top_from_the_clean_face_eV": {"rev-vdW-DF2": 0.17, "r²SCAN+rVV10": 0.06, "optB88-vdW": 0.16, "RPBE": 0.59, "range": "0.53 eV, 216% of their mean size (0.11 eV without RPBE)", "signs": "agree"}, "entrance": "PET-MAD pressed the molecule through the layer onto the slab and lifted it off in several ways, and DFT relaxed only the highest point of the lowest one or two, with the height of its centre held and springs that keep its bonds from stretching far, which can raise it. A point whose layer then moved by over 0.8 Å is passed over, so the easiest way in may be lower. It lay 4.5 Å from the slab, and at -0.31 eV against the free molecule in rev-vdW-DF2. So no clear barrier over the gas was seen, but the potential may hide one further in.", "rates": {"about": "By transition-state theory, at kT/h over the highest in free energy of the top and the two sides, with no tunnelling, diffusion or count of equivalent paths. Where two fragments meet, a constant is per site, and is to be multiplied by both coverages. The adsorbate's atoms vibrate harmonically on a rigid slab, with imaginary modes and those under 50 cm⁻¹ raised to that, which understates the entropy of what is loosely bound. They leave out the layer's own vibrations and the entropy of its arrangements. The products apart have no energy here, so no rise to them is counted.", "°C": [200, 300, 400], "forward": {"rev-vdW-DF2_zero_point_change_to_the_top_eV": -0.17, "rev-vdW-DF2_prefactor_over_the_top_at_300_°C_per_s": "1.7e+12", "log10_rate_constant_per_s": {"rev-vdW-DF2": [-10.8, -6.8, -3.9], "r²SCAN+rVV10": [-10.6, -6.5, -3.7], "optB88-vdW": [-11.7, -7.5, -4.5], "RPBE": [-14.5, -9.8, -6.5], "range": [3.9, 3.3, 2.8], "range_without_RPBE": [1.1, 1.0, 0.8]}}, "from_the_gas": {"about": "Of an ideal gas that is trapped at every collision, and then either leaves or takes this step, on 15 sites a nm². It assumes a free way to where the path begins, which may be a ready hole in the layer, so the real chance may be orders of magnitude lower.", "collisions_per_site_and_s_at_10_Pa": [5100.0, 4700.0, 4300.0], "log10_chance_per_collision_if_the_way_in_is_free": {"rev-vdW-DF2": [0.0, 0.0, 0.0], "r²SCAN+rVV10": [0.0, 0.0, 0.0], "optB88-vdW": [0.0, 0.0, 0.0], "RPBE": [-0.4, -1.6, -2.5], "range": [0.4, 1.6, 2.5], "range_without_RPBE": [0.0, 0.0, 0.0]}}}, "in_rev-vdW-DF2": {"apart": {"MoCp(CO)2(NO)*": "Mo to 3 Mo; C to 3 Mo (×2); O to 2 Mo (×2); O to 1 Mo; N to 3 Mo", "H*": "H to 3 Mo"}, "along_the_path": {"before": {"eV_against_the_top_on_the_structures_mesh": -1.37, "parting_C4–H5_Å": 1.09, "bonded": "Mo to 3 Mo; C to 3 Mo; O to 2 Mo (×2); C to 2 Mo; N to 2 Mo"}, "top": {"eV_against_the_top_on_the_structures_mesh": 0.0, "parting_C4–H5_Å": 1.57, "bonded": "Mo to 3 Mo; C to 1 Mo; H to 2 Mo; C to 3 Mo; O to 3 Mo; C to 2 Mo; N to 2 Mo; O to 2 Mo"}, "after": {"eV_against_the_top_on_the_structures_mesh": -0.36, "parting_C4–H5_Å": 2.23, "bonded": "Mo to 3 Mo; C to 1 Mo; H to 3 Mo; C to 3 Mo; O to 3 Mo; C to 2 Mo; N to 2 Mo; O to 2 Mo"}}, "at_the_top": {"bonds_to_the_slab_Å": {"Mo1–Mo(s)": [2.81, 2.84, 2.95], "C4–Mo(s)": [2.3], "H5–Mo(s)": [1.84, 2.04], "C12–Mo(s)": [2.12, 2.26, 2.29], "O13–Mo(s)": [2.17, 2.22, 2.41], "C14–Mo(s)": [2.01, 2.37], "N16–Mo(s)": [2.06, 2.1], "O17–Mo(s)": [2.1, 2.15]}, "own_bonds_Å": {"Mo1–C2": 2.27, "Mo1–C4": 2.15, "C2–C4": 1.45, "Mo1–C6": 2.32, "C4–C6": 1.45, "Mo1–C8": 2.42, "C6–C8": 1.42, "Mo1–C10": 2.41, "C2–C10": 1.42, "C8–C10": 1.42, "Mo1–C12": 2.03, "C12–O13": 1.39, "Mo1–O15": 2.23, "C14–O15": 1.24, "Mo1–N16": 2.1, "N16–O17": 1.47}, "bader_charge_e": -3.2, "bader_charges_e": {"Mo1": 1.34, "C2": -0.14, "C4": -0.35, "C6": -0.11, "C8": -0.12, "C10": -0.13, "C12": -0.32, "O13": -1.1, "C14": 0.25, "O15": -1.16, "N16": -0.72, "O17": -0.73}, "work_function_eV": {"the_layer_alone": 3.71, "with_it": 3.64}, "wavenumbers_cm-1": "856i 87 100 119 144 166 168 194 211 250 267 284 348 366 379 392 400 402 405 422 446 455 473 546 580 601 641 660 671 766 799 801 824 839 885 929 984 1021 1045 1094 1166 1274 1326 1382 1390 1445 1512 3122 3127 3144 3156", "to_the_nearest_spectators_Å": ["H3–H(l) 2.09", "H5–H(l) 2.21", "O17–C(l) 2.78"], "structure_Å": "Mo1 0.00 0.00 2.33; C2 -0.32 -2.13 3.06; H3 -1.06 -2.75 2.55; C4 1.01 -1.89 2.56; H5 1.41 -2.93 1.46; C6 1.65 -1.06 3.57; H7 2.67 -0.68 3.54; C8 0.68 -0.70 4.54; H9 0.85 -0.02 5.38; C10 -0.54 -1.37 4.24; H11 -1.47 -1.30 4.80; C12 1.71 0.47 1.36; O13 2.96 -0.14 1.38; C14 -0.44 2.64 1.64; O15 -0.42 2.14 2.78; N16 -1.91 0.11 1.48; O17 -2.68 -1.14 1.61; Mo(s) -1.31 -1.27 0.02; Mo(s) 1.28 -1.49 0.32; Mo(s) 0.48 1.35 -0.12; Mo(s) 2.36 -3.96 -0.02; Mo(s) 3.19 1.41 -0.12; Mo(s) 4.06 -1.27 -0.18; Mo(s) -0.51 3.78 -0.01; Mo(s) -2.40 1.34 -0.10; Mo(s) -4.17 -1.13 0.06; H(l) -2.51 -4.26 2.52; H(l) 1.79 -4.82 2.53; C(l) -5.06 0.25 1.97"}}, "doubts": ["Some of these results are doubtful; see the notes after them."], "notes_on_the_results": {"doubts": ["In rev-vdW-DF2 1 of 4 starts of MoCp(CO)2(NO)* didn't stay as they were. The lowest of those became MoCpN(CO)2* + O*, 3.70 eV below the given state, which may be short-lived.", "On PET-MAD 10 of 56 starts of MoCp(CO)2(NO)* broke up, so it may split where it reaches the slab, as most of those starts put it in a ready hole in the layer. Its state is only the lowest that stayed whole."]}, "run_times": ["a search for a fragment's layers with the learned potential PET-MAD (190 atoms): 2,971 s on 16 vCPUs (AMD EPYC).", "anneals by molecular dynamics, and relaxations with a learned potential, and not DFT (130 atoms): 124 s on one shared H100.", "relaxations with a learned potential, and not DFT (130 atoms): 2 s on one shared H100.", "rev-vdW-DF2 relaxation of a slab in our DFT code, 5 runs (130 atoms): 155 to 385 s each on 16 vCPUs (AMD EPYC, Intel Xeon).", "rev-vdW-DF2 single point on a slab in our DFT code, with a search for lower electronic states, 2 runs (130 atoms): 88 to 773 s each on 16 vCPUs (AMD EPYC).", "a search for a fragment's poses with the learned potential PET-MAD (117 atoms): 1,291 s on 16 vCPUs (AMD EPYC).", "a search for a step's saddles with the learned potential PET-MAD, 2 runs (117 to 147 atoms): 2,577 to 4,633 s each on 16 vCPUs (AMD EPYC).", "a search for a fragment's poses among spectators with the learned potential PET-MAD (147 atoms): 2,170 s on 16 vCPUs (AMD EPYC).", "rev-vdW-DF2 search for a saddle and its ends in our DFT code, with the learned potential PET-MAD choosing the steps (147 atoms): 10,272 s on 16 vCPUs (Intel Xeon).", "r²SCAN+rVV10 single point on a slab in our DFT code, with a search for lower electronic states, 2 runs (130 to 147 atoms): 260 to 906 s each on 16 vCPUs (AMD EPYC, Intel Xeon).", "optB88-vdW single point on a slab in our DFT code, with a search for lower electronic states, 2 runs (130 to 147 atoms): 120 to 131 s each on 16 vCPUs (AMD EPYC).", "RPBE single point on a slab in our DFT code, with a search for lower electronic states, 2 runs (130 to 147 atoms): 71 to 118 s each on 16 vCPUs (AMD EPYC).", "a run of our DFT code that needed more memory (147 atoms): 382 s on 16 vCPUs (AMD EPYC).", "rev-vdW-DF2 single point on a slab in our DFT code, with a search for lower electronic states (147 atoms): 965 s on 32 vCPUs (Intel Xeon).", "rev-vdW-DF2 force constants of an adsorbate by finite differences in our DFT code, 3 runs (147 atoms): 1,004 to 5,003 s each on 16 vCPUs (AMD EPYC, Intel Xeon)."]}